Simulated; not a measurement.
{"material": "amorphous SiO₂/largely crystalline HfO₂ with an oxide layer of 75% Ge and 25% Al", "family": "dipole layers between amorphous silica and largely crystalline hafnia", "design": {"dopant": "Ge", "codopant": "Al", "share": 25}, "added_cations_1e14_per_cm2": {"Al": 1.81, "Ge": 5.44}, "method": "Learned potentials made this structure. NEP89 quenched the two films, and PET-MAD relaxed them, and then, with every mass set to 25 u, melted the middle of the stack at 5000 K, held it at 3200 K for 4.5 ps, cooled it to 1400 K in 9 ps and then to 100 K, and relaxed it. r²SCAN at 500 eV (PAW, Γ point, dipole correction) then relaxed it for up to 12 steps, towards 0.12 eV/Å. Atoms tagged 0 stayed where the potentials put them, and those tagged 2 moved as one body. The undoped stacks' and crystalline oxides' values were calculated beforehand in the DFT code, with the same PAW files. A threshold shift is the vacuum step of a blank, which is the same stack with a layer of HfO₂, less this stack's.", "check_against_measurements": "This method missed its check: for six elements, differences between mean shifts were 0.32 V off, where 0.25 was allowed and predicting no change gives 0.44. That supports a large change's direction, and not its size. The other quantities are unchecked. Measured with Al alone, in other stacks: +40 mV for each 10¹⁴/cm² (Suarez-Segovia et al., IEEE Electron Device Letters), and +0.12 V for 0.56 nm of its oxide (Zheng et al., IEEE Transactions on Electron Devices, 2022). No measured shift was compared for Ge.", "limits": "There is no silicon channel, gate metal or fixed charge, and the layer was put at the interface by hand. The potentials have no explicit long-range electrostatics. PET-MAD's energies favour large dipoles more than r²SCAN's do, so it probably exaggerates differences between layers. The slab's free faces can set its gap. The melt's height is fixed by an assumed volume for each oxide, which the added thickness mostly repeats.", "note": "This is one small glass. Its step scatters from glass to glass by 0.6 to 1.2 V, depending on the layer, so only the mean of many is a prediction. A state's shares are as the DFT code divides it among the atoms, and another division would give other shares.", "zero_of_the_shifts": "The blank only adds HfO₂ to HfO₂, which should shift nothing, yet its vacuum step lies 0.26 ± 0.05 V from that of the stack with no layer, for an unknown cause. So the zero of these shifts is unsure by about that much, and those from the blank were mostly more negative than the measured ones.", "threshold_shift_of_all_cells_V": {"mean": 0.017, "standard_error": 0.077, "cells": 126, "mean_from_the_stack_with_no_layer": 0.277}, "r2SCAN": {"vacuum_step_hafnia_less_silica_eV": -1.71, "slab_gap_eV": 4.48, "highest_filled_state_shares": {"O": 0.96, "Si": 0.0, "Hf": 0.03, "Al": 0.0, "Ge": 0.01}, "lowest_empty_state_shares": {"O": 0.52, "Si": 0.01, "Hf": 0.31, "Al": 0.02, "Ge": 0.14}, "threshold_shift_V": 0.117, "largest_force_left_eV_per_angstrom": 0.118, "dopants": {"Al": {"effective_coordination_number": 3.7, "oxygen_bond_angstrom": 1.779, "share_of_its_oxygens_on_Si": 0.33, "share_of_its_oxygens_on_Hf": 0.5}, "Ge": {"effective_coordination_number": 4.11, "oxygen_bond_angstrom": 1.766, "share_of_its_oxygens_on_Si": 0.1, "share_of_its_oxygens_on_Hf": 0.67}}, "Si_O_Si_bridges": 46, "oxygens_on_one_Si": 4, "O_O_bonds": 0}, "structure_from_the_learned_potentials": {"cell_angstrom": [10.5, 10.5, 29.0], "elements": "O O O Si O O Si O O Si Si Si O O Si Si O Si O Si O Si Si Si O O Si O Si O O O Si Si O O Si O O Si O O Si O O O O O O O O O O Si O Si Si O O Si O O O O O O O O Si O O O O O O O Hf Hf Hf Hf Hf Hf O Hf O Hf O O O O Hf O Hf O O O Hf O O Hf O O O O O O Hf Hf O O O O Hf Hf O O O O O O O O O O Hf O O O O O Hf Hf Hf Hf O Hf O Hf O O O O O Hf Al O O O O O O Ge O O Al O Ge O O Ge O Ge O O Ge Ge O", "tags": "10010000100000111011110111110010001010000100001011110011000110000111010121122221211111121222112222112211111121212121211121222121221122221212122111111111111111111111111", "positions_angstrom": [[1.44, 10.158, 12.537], [1.394, 6.51, 7.484], [8.62, 4.161, 5.226], [0.52, 6.521, 11.01], [8.257, 10.079, 8.766], [5.277, 7.773, 5.698], [3.845, 8.242, 6.266], [9.301, 0.424, 6.665], [5.005, 8.575, 9.972], [4.896, 7.31, 8.977], [1.675, 0.043, 8.852], [8.517, 4.153, 8.354], [9.757, 8.275, 7.398], [2.667, 0.768, 7.815], [8.242, 10.322, 10.408], [7.081, 2.521, 11.098], [5.722, 2.332, 11.99], [6.628, 7.547, 6.552], [4.442, 6.136, 10.034], [2.797, 0.193, 11.812], [4.056, 2.271, 9.981], [6.964, 6.926, 13.104], [4.367, 3.67, 6.269], [5.476, 9.042, 11.425], [9.778, 9.556, 13.746], [10.108, 5.279, 11.51], [8.52, 5.14, 11.234], [4.568, 8.108, 14.934], [2.022, 5.938, 6.101], [6.277, 7.185, 8.119], [9.615, 9.714, 11.052], [3.202, 4.806, 6.135], [3.911, 0.792, 6.804], [8.727, 9.536, 7.316], [6.529, 2.693, 9.562], [3.847, 7.892, 7.87], [0.043, 9.296, 12.325], [3.892, 2.138, 5.846], [4.679, 3.568, 7.858], [0.535, 7.675, 8.204], [0.061, 2.708, 6.395], [7.864, 3.767, 11.779], [7.195, 4.681, 5.897], [7.486, 8.92, 6.484], [1.434, 8.998, 8.448], [0.747, 5.16, 5.384], [0.494, 7.746, 12.08], [3.81, 9.864, 6.024], [10.482, 7.094, 9.602], [8.185, 1.355, 10.951], [6.382, 5.499, 13.593], [3.114, 1.719, 12.286], [7.202, 4.192, 7.435], [10.064, 4.243, 6.046], [7.892, 6.5, 11.83], [3.469, 5.8, 11.347], [5.148, 2.332, 8.787], [7.341, 6.294, 5.836], [0.371, 0.977, 8.651], [4.181, 2.696, 11.55], [2.368, 0.083, 10.274], [2.702, 7.331, 5.512], [9.688, 4.899, 7.497], [8.979, 2.593, 8.471], [5.714, 4.137, 5.419], [1.979, 5.899, 10.75], [3.838, 4.272, 11.773], [8.268, 5.042, 9.648], [9.943, 1.676, 7.519], [6.9, 9.76, 11.133], [5.21, 1.019, 7.8], [5.81, 7.865, 12.466], [10.013, 0.788, 23.774], [0.477, 0.721, 15.93], [0.383, 3.937, 18.031], [1.264, 3.181, 21.758], [3.016, 4.599, 22.239], [1.264, 1.936, 23.346], [8.269, 7.181, 23.349], [1.349, 8.12, 19.649], [6.516, 4.6, 22.238], [6.5, 5.446, 18.348], [1.427, 1.534, 18.001], [6.611, 0.103, 18.37], [2.739, 6.086, 15.31], [0.888, 2.693, 16.275], [9.601, 9.159, 16.255], [8.275, 8.43, 21.766], [3.046, 1.797, 19.824], [1.265, 5.709, 21.958], [10.016, 9.845, 22.252], [1.267, 8.43, 21.765], [1.21, 2.814, 19.633], [1.213, 6.425, 18.229], [10.019, 8.477, 23.728], [3.015, 8.479, 23.722], [8.265, 1.934, 23.344], [3.013, 3.231, 23.714], [10.185, 6.932, 20.079], [8.437, 7.949, 19.731], [10.014, 3.23, 23.719], [4.764, 0.46, 21.955], [9.918, 1.648, 19.527], [8.23, 1.23, 17.37], [6.903, 2.966, 15.263], [10.132, 9.484, 20.006], [3.061, 0.292, 18.283], [4.803, 8.06, 19.645], [4.767, 5.713, 21.95], [2.717, 4.335, 19.997], [6.512, 3.23, 23.71], [4.733, 6.614, 18.129], [3.013, 9.847, 22.248], [3.116, 5.451, 18.382], [3.02, 6.036, 23.767], [9.947, 4.308, 20.156], [8.267, 0.457, 21.959], [6.63, 9.781, 15.991], [4.842, 4.143, 18.341], [7.812, 3.74, 17.945], [3.014, 0.79, 23.77], [6.364, 9.571, 20.106], [1.263, 0.458, 21.961], [4.762, 3.187, 21.755], [6.514, 9.848, 22.247], [4.994, 9.212, 17.919], [6.516, 6.037, 23.766], [6.607, 7.027, 19.736], [8.271, 3.181, 21.757], [8.267, 5.71, 21.955], [8.316, 2.86, 19.718], [4.896, 2.705, 19.658], [4.763, 1.936, 23.34], [4.768, 7.183, 23.345], [10.016, 6.035, 23.771], [10.016, 4.596, 22.243], [6.625, 4.255, 20.148], [1.267, 7.182, 23.35], [3.128, 9.563, 19.979], [6.518, 8.479, 23.719], [3.05, 7.015, 19.901], [4.766, 8.435, 21.763], [6.512, 0.79, 23.768], [10.075, 10.454, 17.994], [8.152, 9.011, 15.271], [3.537, 10.483, 16.257], [4.905, 1.266, 18.177], [8.281, 9.375, 18.343], [2.637, 4.001, 16.913], [8.614, 6.227, 18.347], [3.394, 6.777, 12.677], [4.862, 9.389, 16.068], [6.743, 1.642, 19.776], [1.739, 3.335, 14.593], [0.446, 9.643, 15.126], [1.755, 8.553, 14.706], [2.985, 4.362, 15.207], [7.726, 7.714, 14.265], [9.588, 3.23, 15.736], [8.118, 2.784, 16.482], [4.536, 3.878, 14.662], [6.113, 4.539, 15.011], [6.479, 5.537, 16.355], [4.208, 9.883, 12.056], [10.222, 5.542, 18.781], [3.033, 7.478, 14.286], [1.35, 9.407, 18.051]]}, "structure_after_r2SCAN": {"cell_angstrom": [10.5, 10.5, 29.0], "elements": "O O O Si O O Si O O Si Si Si O O Si Si O Si O Si O Si Si Si O O Si O Si O O O Si Si O O Si O O Si O O Si O O O O O O O O O O Si O Si Si O O Si O O O O O O O O Si O O O O O O O Hf Hf Hf Hf Hf Hf O Hf O Hf O O O O Hf O Hf O O O Hf O O Hf O O O O O O Hf Hf O O O O Hf Hf O O O O O O O O O O Hf O O O O O Hf Hf Hf Hf O Hf O Hf O O O O O Hf Al O O O O O O Ge O O Al O Ge O O Ge O Ge O O Ge Ge O", "tags": "10010000100000111011110111110010001010000100001011110011000110000111010121122221211111121222112222112211111121212121211121222121221122221212122111111111111111111111111", "positions_angstrom": [[1.422, 10.061, 12.567], [1.394, 6.51, 7.484], [8.62, 4.161, 5.226], [0.568, 6.415, 10.946], [8.257, 10.079, 8.766], [5.277, 7.773, 5.698], [3.845, 8.242, 6.266], [9.301, 0.424, 6.665], [4.978, 8.517, 10.023], [4.896, 7.31, 8.977], [1.675, 0.043, 8.852], [8.517, 4.153, 8.354], [9.757, 8.275, 7.398], [2.667, 0.768, 7.815], [8.232, 10.265, 10.406], [7.107, 2.458, 11.078], [5.758, 2.234, 11.97], [6.628, 7.547, 6.552], [4.478, 6.053, 9.943], [2.799, 0.081, 11.832], [4.064, 2.188, 9.971], [7.011, 6.746, 13.094], [4.367, 3.67, 6.269], [5.494, 8.958, 11.467], [9.832, 9.283, 13.744], [10.161, 5.173, 11.457], [8.568, 5.051, 11.218], [4.819, 7.66, 14.899], [2.022, 5.938, 6.101], [6.277, 7.185, 8.119], [9.591, 9.62, 11.061], [3.202, 4.806, 6.135], [3.911, 0.792, 6.804], [8.727, 9.536, 7.316], [6.534, 2.684, 9.56], [3.847, 7.892, 7.87], [0.061, 9.158, 12.273], [3.892, 2.138, 5.846], [4.679, 3.568, 7.858], [0.535, 7.675, 8.204], [0.061, 2.708, 6.395], [7.918, 3.68, 11.766], [7.195, 4.681, 5.897], [7.486, 8.92, 6.484], [1.434, 8.998, 8.448], [0.747, 5.16, 5.384], [0.561, 7.639, 12.013], [3.81, 9.864, 6.024], [10.491, 7.042, 9.58], [8.211, 1.296, 10.931], [6.372, 5.308, 13.498], [3.164, 1.598, 12.282], [7.202, 4.192, 7.435], [10.064, 4.243, 6.046], [7.941, 6.399, 11.809], [3.522, 5.672, 11.236], [5.148, 2.332, 8.787], [7.341, 6.294, 5.836], [0.371, 0.977, 8.651], [4.212, 2.583, 11.54], [2.337, 0.023, 10.297], [2.702, 7.331, 5.512], [9.688, 4.899, 7.497], [8.979, 2.593, 8.471], [5.714, 4.137, 5.419], [2.019, 5.79, 10.672], [3.869, 4.16, 11.725], [8.261, 5.021, 9.648], [9.943, 1.676, 7.519], [6.876, 9.736, 11.125], [5.21, 1.019, 7.8], [5.932, 7.802, 12.491], [10.414, 0.197, 23.602], [0.769, 0.3, 15.822], [0.722, 3.436, 17.858], [1.665, 2.59, 21.586], [3.418, 4.008, 22.067], [1.665, 1.345, 23.174], [8.671, 6.59, 23.177], [1.735, 7.594, 19.476], [6.917, 4.009, 22.067], [6.878, 4.938, 18.168], [1.86, 1.092, 17.818], [6.989, -0.398, 18.202], [2.977, 5.687, 15.13], [1.212, 2.264, 16.114], [9.931, 8.706, 16.143], [8.676, 7.839, 21.594], [3.437, 1.267, 19.684], [1.667, 5.118, 21.787], [10.418, 9.254, 22.08], [1.669, 7.84, 21.594], [1.606, 2.3, 19.462], [1.596, 5.913, 18.073], [10.421, 7.886, 23.556], [3.416, 7.888, 23.55], [8.666, 1.343, 23.172], [3.415, 2.64, 23.542], [10.567, 6.398, 19.918], [8.813, 7.417, 19.558], [10.416, 2.639, 23.547], [5.166, -0.13, 21.783], [10.298, 1.12, 19.325], [8.558, 0.764, 17.163], [7.246, 2.587, 14.989], [10.524, 8.931, 19.86], [3.428, -0.196, 18.141], [5.192, 7.543, 19.466], [5.168, 5.122, 21.779], [3.097, 3.797, 19.83], [6.914, 2.639, 23.538], [5.114, 6.116, 17.948], [3.415, 9.256, 22.076], [3.51, 4.951, 18.24], [3.421, 5.445, 23.595], [10.34, 3.77, 19.988], [8.669, -0.134, 21.788], [6.96, 9.442, 15.861], [5.217, 3.64, 18.192], [8.132, 3.225, 17.749], [3.416, 0.2, 23.598], [6.746, 9.023, 19.935], [1.664, -0.132, 21.789], [5.164, 2.596, 21.584], [6.916, 9.257, 22.075], [5.36, 8.723, 17.749], [6.918, 5.446, 23.594], [6.99, 6.491, 19.574], [8.672, 2.59, 21.586], [8.669, 5.119, 21.783], [8.696, 2.345, 19.517], [5.296, 2.18, 19.49], [5.165, 1.345, 23.168], [5.17, 6.592, 23.173], [10.417, 5.444, 23.599], [10.418, 4.005, 22.072], [7.026, 3.712, 19.972], [1.668, 6.591, 23.178], [3.512, 9.02, 19.818], [6.919, 7.888, 23.547], [3.441, 6.484, 19.743], [5.168, 7.844, 21.591], [6.914, 0.199, 23.596], [10.441, 9.972, 17.86], [8.503, 8.709, 15.099], [3.888, 10.076, 16.112], [5.289, 0.768, 18.026], [8.665, 8.901, 18.225], [2.982, 3.578, 16.747], [8.993, 5.703, 18.181], [3.544, 6.668, 12.527], [5.215, 8.988, 15.934], [7.146, 1.113, 19.615], [2.01, 2.96, 14.437], [0.709, 9.265, 15.005], [1.991, 8.208, 14.552], [3.266, 3.973, 15.042], [7.863, 7.375, 14.276], [9.912, 2.768, 15.562], [8.421, 2.317, 16.252], [4.819, 3.444, 14.542], [6.392, 4.15, 14.816], [6.853, 5.064, 16.186], [4.191, 9.743, 12.102], [10.603, 5.028, 18.614], [3.272, 7.134, 14.203], [1.722, 8.942, 17.907]]}, "run_times": ["melt and quench of 2 cells with the learned potential PET-MAD, 64 runs (167 atoms): 1,915 to 5,042 s each on 4 vCPUs (AMD EPYC, Intel Xeon).", "r²SCAN relaxation, 128 runs (167 atoms): 102 to 1,306 s each on 16 vCPUs (AMD EPYC, Intel Xeon).", "HSE06 single point, 4 runs (167 atoms): 376 to 426 s each on 16 vCPUs (AMD EPYC)."]}